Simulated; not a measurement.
{"property": "core-level binding energies and their shifts (XPS)", "surface": "Ru(0001), with a quarter layer of O in hcp hollows (2×2)", "species": "SiMe3Cl (chlorotrimethylsilane), adsorbed whole. Its Cl is bonded to 1 Ru of the surface.", "structure_from": "r²SCAN+rVV10 in our DFT code relaxed it, after a search with a learned potential. It's the lowest structure found in which the adsorbate stays whole, but the search also met a lower product of a reaction. In that functional it lies at -1.00 eV from the clean slab and the free adsorbate.", "series": ["Core levels after adsorption of trimethylsilyl compounds, Me3SiX, on Ru(0001), with a quarter layer of O in hcp hollows (2×2), changing the group X", "Core levels after adsorption of the methylchlorosilanes on Ru(0001), with a quarter layer of O in hcp hollows (2×2), changing the number of Cl", "Core levels after adsorption of SiMe3Cl on metals with adsorbed O, changing the metal, with its usual cover of O", "Core levels after adsorption of SiMe3Cl on the metals, nitrides and oxides that meet in selective deposition, changing the surface", "Core levels after adsorption of SiMe3Cl on Ru(0001), changing how the surface is ended"], "slab": "The slab was cut from the bulk crystal, with 4 atomic layers. The lowest 2 are held at the bulk's places. Here its cell has 64 Ru, 4 O, Si, 3 C, 9 H and Cl in all, on 1.01 nm², which makes 0.99 of the added species per nm².", "definition": "A binding energy is the energy that takes one electron out of that atom's core shell, with the other electrons relaxed and the nuclei held, as in the main line of an X-ray photoelectron spectrum (XPS). It counts from the Fermi level. For a shift from a gas, the clean face's work function is added. A shift is this line less the other, so that a positive one is a higher binding energy. Its initial-state part is the change in the depth of the shell's Kohn–Sham level without a hole, and its final-state part is the rest, which is negative where the hole is better screened. Satellites, multiplets and vibrations are left out.", "method": "Plane-wave PAW DFT in VASP 6.6.1, in r²SCAN, RPBE and PBEsol, all on that one structure, with a cutoff of 450 eV, real-space projectors, Gaussian smearing of 0.15 eV, a shifted 3×3 mesh, and the Coulomb kernel cut off across the vacuum. The PAW files are Ru, O, Si_GW, C, H and Cl_GW. Each energy is the difference of two self-consistent total energies, with and without the hole (ΔSCF). The hole is spherical and has no spin, and the rest of the core is frozen. The runs have no spin. The electron goes to the Fermi level. Our own classical correction, for a charge and its mirror image with the calculated dipole, takes out the repulsion of the hole's periodic images. Charges are Bader's, from critic2, and count the hole's own. They're only a rough guide to a shift, since a hole makes its atom's basin swell, and the border between two atoms of one element moves easily. So a species' gain of Bader electrons overstates what the hole draws from the slab, most of all where its atom is bonded to the surface. A bond here is a distance within about 0.4 Å of the sum of two covalent radii.", "scale": "The calculation gives only differences, so each functional is made to match one measured line of each element, which no shift depends on: Si 2p3/2 at 107.1 eV in SiH4 gas (our estimate from the 107.3 eV that Ozaki et al., 2016 give for Si 2p, which we take for the doublet's centre); Cl 2p3/2 at 207.39 eV in HCl gas (as given by Beach, 1985); C 1s at 290.84 eV in CH4 gas (as given by Wang and Chong, 2025); Ru 3d5/2 at 280 eV from the Fermi level in ruthenium (as given by the X-Ray Data Booklet).", "known_errors": "Our lab check was on faces of metals, clean and with atoms or small molecules. r²SCAN missed 19 measured shifts of the substrate's own top atoms by 0.07 eV on average, or 20% of their mean size (RPBE by 0.06 eV and PBEsol by 0.06 eV), and by 0.1 at most, and had the right sign in 15 of the 15 of 0.2 eV or more. It missed 34 binding energies by 0.20 eV on average, or 0.05% (RPBE by 0.26 eV and PBEsol by 0.27 eV), and by 0.7 at most. In a change of those from one species or surface to another it missed by 0.29 eV, or 23% of the changes' mean size. That met our own marks. It had no case like this one, with such a species on this sort of substrate, so these values' errors may be larger. On the molecules by which we chose the PAW files, r²SCAN's shifts differed on average from those of all-electron PySCF, whose whole core relaxes, by 0.18 eV for Si (7%; 6 molecules; 0.11 eV in the final-state part alone), 0.09 eV for Cl (3%; 7 molecules; 0.03 eV in the final-state part alone), 0.05 eV for C (1%; 10 molecules; 0.03 eV in the final-state part alone) and 0.34 eV for Ru (5%; 3 molecules; 0.07 eV in the final-state part alone). In tests on Al, Cu or Ru, a line moved by 0.02 eV on average and 0.07 at most with the holes twice as far apart, at the same coverage (6 holes, in PBEsol); by 0.01 eV on average and 0.02 at most with a finer k-mesh (6 holes, in PBEsol); by 0.04 eV on average and 0.14 at most with a cutoff of 600 eV and exact projectors (6 holes, in r²SCAN). At the top of a tall species the holes' distance moved one by 0.11 eV. No thicker slab of a metal was tested. No shift of a surface species from a free molecule was checked against measurements, and such a one also has the error of the face's vacuum level. The lines are for this coverage, and include the field of the species in the other cells. In three PBEsol tests outside metals, a quarter of the coverage moved a line by 0.14 to 0.37 eV, or 14 to 27% of the species' change to the vacuum level. A line also depends on its structure: bonds 0.02 Å shorter moved one molecule's Hf 4f by 0.22 eV.", "substrate": {"about": "Its own lines are of a hole in a supercell of 96 atoms of the bulk crystal, at the slab's calculated lattice. The scales' crystals have lattices of their own, so even a pure metal's line can differ a little from the one that sets its scale.", "binding_energy_eV": {"Ru 3d5/2": {"r²SCAN": 279.99, "RPBE": 280.0, "PBEsol": 279.99}}, "clean_face's_work_function_eV": {"r²SCAN": 5.21, "RPBE": 5.02, "PBEsol": 5.3}, "work_function_with_the_species_in_r²SCAN_eV": 4.04}, "lines": [{"line": "Si 2p3/2", "atom": "Si1", "which_is": "Si in SiMe3Cl, bonded to 3 C and Cl", "atoms_like_it_with_itself": 1, "bond_lengths_ang": {"C": [1.85, 1.85, 1.86], "Cl": [2.15]}, "height_over_the_clean_face's_outermost_heavy_atom_ang": 2.9, "binding_energy_eV": {"r²SCAN": 101.22, "RPBE": 101.16, "PBEsol": 101.08}, "shifts": [{"from": "free SiMe3Cl's Si bonded to 3 C and Cl", "eV": {"r²SCAN": -0.49, "RPBE": -0.62, "PBEsol": -0.51}, "initial-state_part_in_r²SCAN_eV": 1.28, "final-state_part_in_r²SCAN_eV": -1.77}], "in_r²SCAN": {"bader_charge_without_and_with_the_hole_e": [2.77, 1.78], "species'_gain_of_bader_electrons_with_the_hole": 0.49, "correction_for_the_hole's_images_already_included_eV": -0.16}}, {"line": "Cl 2p3/2", "atom": "Cl2", "which_is": "Cl in SiMe3Cl, bonded to Si, and to Ru of the surface", "atoms_like_it_with_itself": 1, "bond_lengths_ang": {"Si": [2.15], "surface Ru": [2.54]}, "height_over_the_clean_face's_outermost_heavy_atom_ang": 1.3, "binding_energy_eV": {"r²SCAN": 199.59, "RPBE": 199.59, "PBEsol": 199.53}, "shifts": [{"from": "free SiMe3Cl's Cl bonded to Si", "eV": {"r²SCAN": -0.52, "RPBE": -0.65, "PBEsol": -0.49}, "initial-state_part_in_r²SCAN_eV": 1.9, "final-state_part_in_r²SCAN_eV": -2.42}], "in_r²SCAN": {"bader_charge_without_and_with_the_hole_e": [-0.72, -0.1], "species'_gain_of_bader_electrons_with_the_hole": 0.34, "correction_for_the_hole's_images_already_included_eV": -0.09}}, {"line": "C 1s", "atom": "C3", "which_is": "C in SiMe3Cl, bonded to 3 H and Si", "atoms_like_it_with_itself": 3, "bond_lengths_ang": {"H": [1.09, 1.09, 1.09], "Si": [1.85]}, "height_over_the_clean_face's_outermost_heavy_atom_ang": 2.7, "doubt": "With a hole in every cell the work function is under 2 eV, so the species probably draws too many electrons. In one such test, putting the holes twice as far apart cut those by 30%, and the line by 0.11 eV.", "binding_energy_eV": {"r²SCAN": 284.39, "RPBE": 284.49, "PBEsol": 284.34}, "shifts": [{"from": "free SiMe3Cl's C bonded to 3 H and Si", "eV": {"r²SCAN": -0.54, "RPBE": -0.6, "PBEsol": -0.55}, "initial-state_part_in_r²SCAN_eV": 1.0, "final-state_part_in_r²SCAN_eV": -1.54}], "in_r²SCAN": {"bader_charge_without_and_with_the_hole_e": [-0.81, -1.44], "species'_gain_of_bader_electrons_with_the_hole": 0.27, "range_of_the_like_atoms'_initial-state_shifts_from_this_one_eV": [0.0, 0.15], "correction_for_the_hole's_images_already_included_eV": -0.24}}, {"line": "Ru 3d5/2", "atom": "Ru4", "which_is": "surface Ru bonded to 9 Ru, and to Cl of the species", "atoms_like_it_with_itself": 1, "bond_lengths_ang": {"Ru": "2.58 to 2.72", "species Cl": [2.54]}, "height_over_the_clean_face's_outermost_heavy_atom_ang": -1.2, "binding_energy_eV": {"r²SCAN": 279.6, "RPBE": 279.63, "PBEsol": 279.66}, "shifts": [{"from": "the substrate's own line", "eV": {"r²SCAN": -0.39, "RPBE": -0.37, "PBEsol": -0.33}, "initial-state_part_in_r²SCAN_eV": -0.36, "final-state_part_in_r²SCAN_eV": -0.03}], "in_r²SCAN": {"bader_charge_without_and_with_the_hole_e": [0.07, -0.21], "correction_for_the_hole's_images_already_included_eV": 0.0}}], "agreement_of_the_functionals": {"shifts_whose_sign_they_agree_on": 4, "shifts_whose_sign_they_disagree_on": 0, "their_mean_span": "0.10 eV, or 21% of the shifts' mean size"}, "clean_face's_top_atoms'_binding_energies_in_r²SCAN_eV": ["Ru bonded to O and 9 Ru, 1.1 Å deep: 280.10", "Ru bonded to 9 Ru, 1.2 Å deep: 279.49", "Ru bonded to 12 Ru, 3.2 Å deep: 280.20"], "structure": {"about": "In Å, with z along the outward normal. The atoms with lines are numbered, and the rest of the species and the slab's nearest atoms follow.", "cell_ang": [[10.788, 0.0, 0.0], [-5.394, 9.343, 0.0], [0.0, 0.0, 23.0]], "atoms": ["Si1 0.00 0.00 0.00", "Cl2 -1.30 0.77 -1.52", "C3 1.63 0.86 -0.14", "Ru4 -1.09 0.64 -4.06", "H 2.23 0.65 0.75", "H 2.19 0.53 -1.01", "H 1.50 1.95 -0.20", "C 0.06 -1.84 -0.16", "H 0.51 -2.27 0.74", "H -0.95 -2.26 -0.27", "H 0.65 -2.16 -1.02", "C -0.92 0.52 1.53", "H -1.92 0.08 1.56", "H -0.38 0.20 2.42", "H -1.03 1.61 1.57", "O 1.61 -0.91 -2.88", "Ru -1.09 -0.94 -6.09", "Ru 0.28 1.44 -6.09", "Ru -2.46 1.44 -6.10", "Ru 0.19 -1.74 -4.02", "Ru 1.62 0.74 -4.02", "Ru -2.36 -1.75 -4.01", "Ru 0.35 2.95 -4.01", "Ru -3.80 0.73 -4.01", "Ru -2.52 2.95 -4.01", "O -1.08 3.76 -2.88", "O -3.78 -0.92 -2.88"]}, "run_times": ["the ground state of a slab in VASP, in PBEsol and then RPBE and then r²SCAN (82 atoms): 1,957 s on 16 vCPUs (AMD EPYC).", "a core hole of a slab in VASP, in PBEsol and then RPBE and then r²SCAN, 4 runs (82 atoms): 1,482 to 2,262 s each on 16 vCPUs (AMD EPYC, Intel Xeon)."]}